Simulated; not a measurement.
{"formula": "BaEr2CuO5", "space_group": "Pnma", "property": "altermagnetism and spin splitting", "method": {"name": "r²SCAN+U (U = 3 eV on Cu)", "program": "our DFT code", "known_error": "Its classing of a given order agreed with a second analysis for all 137 antiferromagnets in our tests, so it is as sure as the calculated order and structure."}, "notes": ["In the calculated order, spins are opposed in half of the Cu–Cu pairs at 5.01 Å and in all at 5.62 Å. The real crystal's pattern can be another.", "The class leaves out the moments of the 4f electrons that are held in the core, and so holds only while those have no order of their own.", "The remaining notes are on the crystal's structure and ground state.", "Er is calculated as trivalent, with its 4f electrons held in the core, so their moment and levels are left out. Its PAW file is pslibrary's, regenerated with an added f projector that was set by agreement with VASP.", "In our tests on ten oxides and oxychlorides of divalent Cu, the gap in r²SCAN with a U missed measured ones by 0.4 eV on average, and was from 1.0 too narrow to 0.4 too wide.", "r²SCAN+U can choose the wrong magnetic order, or give one to a crystal that really has none."], "values": {"is_altermagnet_without_4f_moments": false, "largest_spin_moment_within_a_sphere_without_4f_moments_μB": 0.65, "best_other_order_less_best_altermagnet_meV_per_magnetic_atom": -2.9}, "structure": {"cell": {"a": 12.066, "b": 5.619, "c": 7.076}, "sites": [["Ba", "4c", 0.0956, 0.25, 0.0702], ["Er", "4c", 0.2119, 0.25, 0.6164], ["Er", "4c", 0.426, 0.25, 0.8975], ["Cu", "4c", 0.3399, 0.25, 0.2861], ["O", "4c", 0.3991, 0.25, 0.584], ["O", "8d", 0.0677, -0.0052, 0.6629], ["O", "8d", 0.2275, 0.0031, 0.358]], "relaxed_in": "r²SCAN+U (U = 3 eV on Cu)", "starting_structure": "a measured one from the Crystallography Open Database"}, "ground_state": {"method": "r²SCAN+U", "program": "our DFT code", "energy_above_hull_meV_per_atom": 0, "magnetic_order_without_4f_moments": "antiferromagnetic"}, "notes_on_the_results": {"notes": ["It isn't an altermagnet, since a translation takes one spin's atoms to the other's, which makes the two spins' bands the same at every k-point. Of the orders that were searched, the best altermagnet lies 2.9 meV per Cu higher. That compares the best order of each sort on the structure and k-points of the search's rougher runs, and so leaves out what each gains by relaxing."]}}